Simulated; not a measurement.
{"formula": "WSeS", "space_group": "P-3m1", "property": "Seebeck coefficient against doping and temperature", "of": {"carriers": "electrons"}, "method": {"name": "Boltzmann equation at a constant relaxation time, on r²SCAN's bands with spin–orbit coupling and without rVV10", "program": "Our DFT code and BoltzTraP2 26.3.1", "known_error": "In our tests on 18 doped crystals with gaps under 1 eV in r²SCAN, it missed 76 measured coefficients by 24 μV/K in the median, and nine in ten by under 100. Our checks add no k-points between the lines that a note describes, so a value can occasionally be off by several times what they show, above all where many bands cross near an edge, as in a supercell."}, "notes": ["Each mass is that of one parabolic band with as many electrons and the same conductivity or Seebeck coefficient. Those are of the electrons alone, and count the undoped crystal's own among them.", "The values without an axis are for grains of all orientations side by side.", "While one sign of carrier conducts, the coefficient depends on how the relaxation time changes with energy, and not on its length. The second set of values has scattering in proportion to the density of states, which in doped crystals missed measurements by more, nearly always falling short, and sometimes had the wrong sign.", "Doping only moves the Fermi level in the static crystal's bands, which is crude at 10²¹ per cm³. Phonon drag and polarons are left out, and whether the crystal can be so doped or so heated isn't calculated."], "caution": "Some of these results are doubtful; see the notes after them.", "values": {"net_doping_per_cm3": [1e+18, 1e+19, 1e+20, 1e+21], "seebeck_coefficient_microvolt_per_K": {"300 K": [-573, -376, -188, -63], "600 K": [-671, -474, -280, -119], "900 K": [-571, -530, -337, -158]}, "seebeck_coefficient_with_scattering_by_density_of_states_microvolt_per_K": {"300 K": [-524, -327, -143, -16], "600 K": [-608, -411, -217, -56], "900 K": [-210, -455, -268, -93]}, "seebeck_coefficient_by_axis_microvolt_per_K": {"a": {"300 K": [-575, -378, -190, -71], "600 K": [-679, -482, -288, -130], "900 K": [-550, -541, -348, -170]}, "c": {"300 K": [-570, -373, -184, -44], "600 K": [-653, -455, -260, -85], "900 K": [-633, -500, -304, -120]}}, "conductivity_over_relaxation_time_1e18_per_ohm_m_s": {"300 K": [0.048, 0.48, 4.7, 40], "600 K": [0.043, 0.43, 4.3, 37], "900 K": [0.05, 0.39, 3.8, 34]}, "conductivity_over_relaxation_time_by_axis_1e18_per_ohm_m_s": {"a": {"300 K": [0.049, 0.49, 4.8, 43], "600 K": [0.046, 0.46, 4.5, 42], "900 K": [0.056, 0.42, 4.2, 40]}, "c": {"300 K": [0.046, 0.46, 4.5, 34], "600 K": [0.039, 0.39, 3.8, 28], "900 K": [0.037, 0.31, 3.0, 23]}}, "undoped_seebeck_coefficient_microvolt_per_K": {"600 K": -210, "900 K": -152}, "undoped_seebeck_coefficient_with_scattering_by_density_of_states_microvolt_per_K": {"600 K": 401, "900 K": 320}, "undoped_seebeck_coefficient_by_axis_microvolt_per_K": {"a": {"600 K": -105, "900 K": -78}, "c": {"600 K": -562, "900 K": -467}}, "undoped_conductivity_over_relaxation_time_1e18_per_ohm_m_s": {"600 K": 0.00078, "900 K": 0.03}, "undoped_conductivity_over_relaxation_time_by_axis_1e18_per_ohm_m_s": {"a": {"600 K": 0.0009, "900 K": 0.036}, "c": {"600 K": 0.00054, "900 K": 0.017}}, "undoped_carriers_of_each_sign_per_cm3": {"600 K": 1e+16, "900 K": 4.4e+17}, "fermi_level_above_the_conduction_band_bottom_eV": {"300 K": [-0.11, -0.05, 0.02, 0.17], "600 K": [-0.27, -0.15, -0.03, 0.15], "900 K": [-0.46, -0.29, -0.1, 0.12]}, "conductivity_mass_in_electron_masses": {"300 K": [0.59, 0.59, 0.6, 0.7], "600 K": [0.65, 0.65, 0.66, 0.75], "900 K": [0.73, 0.73, 0.74, 0.83]}, "seebeck_mass_in_electron_masses": {"300 K": [1.9, 1.9, 1.9, 2.2], "600 K": [2.0, 2.0, 2.0, 2.2], "900 K": [2.1, 2.1, 2.1, 2.2]}, "highest_power_factor_over_relaxation_time_1e10_W_per_m_K2_s": {"300 K": 18, "600 K": 53, "900 K": 85}, "doping_at_that_power_factor_per_cm3": {"300 K": 2e+20, "600 K": 9e+20, "900 K": 1e+21}, "seebeck_coefficient_at_that_power_factor_microvolt_per_K": {"300 K": -132, "600 K": -123, "900 K": -158}, "gap_of_these_bands_eV": 0.95}, "structure": {"cell": {"a": 3.234, "c": 12.83}, "sites": [["W", "2d", "1/3", "2/3", 0.2402], ["Se", "2d", "1/3", "2/3", 0.6274], ["S", "2d", "1/3", "2/3", 0.879]], "relaxed_in": "r²SCAN+rVV10", "starting_structure": "a calculated one from the Materials Project"}, "ground_state": {"method": "r²SCAN+rVV10", "program": "our DFT code", "energy_above_hull_meV_per_atom": 11, "magnetic_order": "none"}, "notes_on_the_results": {"notes": ["The undoped crystal's own electrons and holes change the coefficient by 10 μV/K or more up to 10¹⁸ per cm³ at 900 K, and the second set's often at heavier doping and lower temperature too. Those values hang on the gap, and on giving electrons and holes the same relaxation time. r²SCAN usually makes a gap too narrow. HSE06 gives these bands a gap of 1.33 eV.", "The bands have a gap of 0.95 eV, against a gap of 1.00 eV without spin–orbit coupling.", "The sums count the calculated bands' states within 1.2 eV of the band edges, with BoltzTraP2's limit on the Fermi function's argument (fd._FD_XMAX) set to 60. For the second set, our script finds the mean squared velocity at each energy in bins of 0.005 meV, on up to eight randomly shifted k-meshes.", "BoltzTraP2 interpolated the bands from 431 k-points that symmetry leaves distinct, and misses further points near the edges by about 1 meV. The crystal's lattice planes lie up to 12.8 Å apart, so each k-point near a band edge was put on a line of 12 across the zone, at right angles to those planes. As a check, the sums were repeated with lines of half as many, and with a Fourier series that is smoother from one line to the next, each time with other random shifts. That changes the given tables of Seebeck coefficients and conductivities by 1% or less, with a coefficient's size taken as at least 86 μV/K and at most 500.", "The undoped values hang on the gap, and the coefficient above all on the assumption that electrons and holes have the same relaxation time. At 600 and 900 K the two sets disagree even in its sign, so the bands alone don't settle it. At 600 K they hold only for a perfect crystal, since a real one's defects can outnumber so few carriers. At 300 K so few carriers cross the gap that they aren't given.", "The highest power factor is sought among the dopings of 10¹⁷ to 10²¹ per cm³ that give the coefficient the carriers' own sign, and leave the Fermi level within 0.5 eV of the gap. At 900 K it is still rising at one of those limits.", "The remaining notes are on the crystal's structure and ground state.", "Only estimates put some other structures of this formula higher, so one may still be lower. They rest on stored DFT results in VASP's r²SCAN+rVV10, shifted by a fit to the scale of our DFT code's r²SCAN+rVV10. Only the shift depends on structures that a learned potential relaxed.", "At its size, the gap in r²SCAN+rVV10 is typically 20 to 40% too narrow, by our tests, and can be under half the real one."]}, "run_times": {"this_property": ["Our DFT code, r²SCAN single point, 2 runs (6 atoms): 6 s (98 k-points) and 8 s (432 k-points) on 4 vCPUs (AMD EPYC).", "Our DFT code, r²SCAN single point with band energies, 3 runs (6 atoms, 98 k-points): from 6 s (bands at 11 k-points) to 11 s (bands at 96 k-points) on 4 vCPUs (AMD EPYC), summing to 25 s.", "Our DFT code, r²SCAN+SOC single point with band energies, 2 runs (6 atoms, 98 k-points): 9 s (bands at 50 k-points) and 15 s (bands at 146 k-points) on 16 vCPUs (AMD EPYC).", "Our DFT code, r²SCAN+SOC single point with band energies, 2 runs (6 atoms, 98 k-points): 87 s (bands at 141 k-points) and 1.7 min (bands at 140 k-points) on 4 vCPUs (Intel Xeon).", "BoltzTraP2, band interpolation and Boltzmann transport, 3 runs (6 atoms, 6 bands): from 13 s (224 irreducible k-points) to 18 s (431 irreducible k-points) on 4 vCPUs (Intel Xeon), summing to 47 s.", "Together these used 25 vCPU-minutes."]}}